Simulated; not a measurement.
{"step": "SiH3Cl* → SiH2Cl* + H*", "face": "TaSi₂(10-12)", "about": "Part of a network of reactions for the thermal atomic layer deposition of TaSi2 on itself. The slab was cut from the crystal at rev-vdW-DF2's lattice (a = 4.800, c = 6.586 Å), and is 7.6 Å thick, with its lowest 52% of atoms held and Si outermost. In rev-vdW-DF2 it had the lowest surface energy of 24 endings of 6 low-index faces that aren't polar, each in its smallest cell, at chemical potentials midway between those of the film's equilibria with its two neighbouring solids. In rev-vdW-DF2's tests of this slab with Cl, CO and an adatom, a finer k-mesh than the energies' moved an energy of adsorption by up to 0.009 eV (0.6%), a wider cell (where the site was the same) by 0.01 eV (0.7%), and more held layers by 0.06 eV (3.8%), where the percentages are of those energies' mean size.", "method": "Plane-wave PAW DFT in our DFT code. rev-vdW-DF2 made the structures and vibrations, from starts that learned potentials proposed, and r²SCAN+rVV10, optB88-vdW and RPBE are single points on those structures. optB88-vdW is close kin to rev-vdW-DF2, so their agreement shows little, and RPBE has no dispersion, so it binds large fragments too weakly. A star marks what is adsorbed. Each fragment is alone in its cell on a clean face, where a film that grows is crowded and rough. Energies are electronic, with no zero-point energy unless they say so. The slab is Ta27Si60, with its lowest 45 atoms held, in a cell of 1.53 nm² by 22.5 Å, with a dipole correction. Its k-mesh is 2×2 shifted for structures and 3×3 shifted for energies, which are extrapolated from a Gaussian smearing of 0.2 eV. Each energy had a search for lower electronic states. rev-vdW-DF2's also tested for a magnet, and the other methods have spin only where it found one. Wavenumbers are with the slab held still, so by the reduced mass the stretch of a bond to one of its atoms is too low, by up to about half where that atom is much the lighter. Reactants and products are each at their lowest found, and apart, from runs that aren't among those timed here. For a metal complex that any cycle doses, a whole silane, H2, O2, O3 and N2O, that is only among the forms in which it lands from the gas. Free molecules and solids were relaxed in rev-vdW-DF2 too, in cells and meshes of their own, and each method has one cutoff for them and the slab. Atoms count as bonded within 1.22 times the sum of their covalent radii plus 0.1 Å, and hollows of different stacking aren't told apart.", "search": "The learned potential PET-MAD began 18 scans and 40 guesses with the bonds half made, and refined the lowest, which it also tried at 24 other places. Another learned potential climbed from 32 copies of the lowest tops. DFT tried 4 of the lowest paths, and a lower one may exist. Moves between sites and conformers are taken to be faster than the step. One calculator jumped between all these structures, which is the likely cause of any warning on its trajectory's energy.", "known_errors": ["Against 15 barriers of small molecules on Ru, Rh, Ir and NiAl, derived from measurements (three are those of functionals that match molecular beams, one of them RPBE), the mean absolute error was 0.41 eV (46% of the mean size) in rev-vdW-DF2, 0.50 (55%) in r²SCAN+rVV10, 0.35 (39%) in optB88-vdW and 0.16 (18%) in RPBE. On average rev-vdW-DF2 put the 7 from the gas 0.56 eV (77%) too low, the 5 splittings on the surface 0.29 eV (31%) too low and the 3 recombinations 0.28 eV (22%) too high. In rev-vdW-DF2, 29 differences between them of over 0.2 eV (0.87 on average) were 58% off, and 86% had the right sign. So rev-vdW-DF2 missed our pass mark (0.2 eV and 25%, with differences under 50% off and 85% right in sign). RPBE met it. Trends between faces are barely tested. No measured case had a halogen, a precursor or a large ligand, or was on Mo or a silicide.", "A random 162 steps were searched again on PET-MAD alone, about three times as hard and from another seed. In rev-vdW-DF2 its top was over 0.1 eV lower (about 14% of a typical barrier) in 24, and that much higher in 11. Only 10 of the lower ones were converged saddles that lead to the products, and those were at most 0.5 eV lower.", "As a test of the program alone, VASP made r²SCAN+rVV10 single points on the same structures for 1099 steps of smaller fragments without spin. Its barriers differed from our DFT code's by a mean 0.004 eV (0.6% of their mean size), and by at most 0.03."], "outcome": "The top is a saddle that was converged on DFT's forces, with a negative curvature along its mode. DFT relaxations from its two sides gave the structures before and after it. Those could stop at 0.05 eV/Å, so either may be a shelf and no true minimum.", "top_above_the_reactants_eV": {"rev-vdW-DF2": 0.04, "r²SCAN+rVV10": 0.05, "optB88-vdW": 0.05, "RPBE": 0.05, "range": "0.01 eV, of values near zero (0.01 eV without RPBE)"}, "top_above_the_free_molecule_eV": {"rev-vdW-DF2": -0.92, "r²SCAN+rVV10": -0.98, "optB88-vdW": -0.75, "RPBE": -0.15, "range": "0.83 eV, 119% of their mean size (0.23 eV without RPBE)", "signs": "agree"}, "reaction_energy_eV": {"rev-vdW-DF2": -0.41, "r²SCAN+rVV10": -0.5, "optB88-vdW": -0.32, "RPBE": -0.33, "range": "0.18 eV, 46% of their mean size (0.18 eV without RPBE)", "signs": "agree"}, "rates": {"about": "By transition-state theory, at kT/h over the highest in free energy of the top and the two sides, with no tunnelling, diffusion or count of equivalent paths. Where two fragments meet, a constant is per site, and is to be multiplied by both coverages. The adsorbate's atoms vibrate harmonically on a rigid slab, with imaginary modes and those under 50 cm⁻¹ raised to that, which understates the entropy of what is loosely bound.", "°C": [200, 300, 400], "forward": {"rev-vdW-DF2_zero_point_change_to_the_top_eV": -0.05, "rev-vdW-DF2_prefactor_over_the_top_at_300_°C_per_s": "1.0e+13", "log10_rate_constant_per_s": {"rev-vdW-DF2": [13.0, 13.1, 13.1], "r²SCAN+rVV10": [13.0, 13.0, 13.1], "optB88-vdW": [13.0, 13.0, 13.1], "RPBE": [13.0, 13.1, 13.1], "range": [0.0, 0.1, 0.0], "range_without_RPBE": [0.0, 0.1, 0.0]}}, "backward": {"rev-vdW-DF2_zero_point_change_to_the_top_eV": -0.02, "rev-vdW-DF2_prefactor_over_the_top_at_300_°C_per_s": "2.0e+13", "log10_rate_constant_per_s": {"rev-vdW-DF2": [8.6, 9.5, 10.1], "r²SCAN+rVV10": [7.5, 8.6, 9.3], "optB88-vdW": [9.5, 10.2, 10.7], "RPBE": [9.4, 10.1, 10.7], "range": [2.0, 1.6, 1.4], "range_without_RPBE": [2.0, 1.6, 1.4]}}, "from_the_gas": {"about": "Of an ideal gas that is trapped at every collision, and then either leaves or takes this step, on 15 sites a nm².", "collisions_per_site_and_s_at_10_Pa": [9900.0, 9000.0, 8300.0], "log10_chance_per_collision": {"rev-vdW-DF2": [0.0, 0.0, 0.0], "r²SCAN+rVV10": [0.0, 0.0, 0.0], "optB88-vdW": [0.0, 0.0, 0.0], "RPBE": [-2.0, -2.2, -2.3], "range": [2.0, 2.2, 2.3], "range_without_RPBE": [0.0, 0.0, 0.0]}}}, "in_rev-vdW-DF2": {"apart": {"SiH3Cl*": "Si to 1 Si and 2 Ta; H to 1 Ta (×2)", "H*": "H to 1 Si and 1 Ta", "SiH2Cl*": "Si to 2 Si and 2 Ta; H to 1 Ta (×2)"}, "along_the_path": {"before": {"eV_against_the_top_on_the_structures_mesh": -0.04, "parting_Si1–H2_Å": 1.72, "bonded": "Si to 1 Si and 2 Ta; H to 1 Ta (×2)"}, "top": {"eV_against_the_top_on_the_structures_mesh": 0.0, "parting_Si1–H2_Å": 2.02, "bonded": "Si to 1 Si and 2 Ta; H to 1 Ta (×2)"}, "after": {"eV_against_the_top_on_the_structures_mesh": -0.21, "parting_Si1–H2_Å": 2.75, "bonded": "Si to 1 Si and 2 Ta; H to 1 Si and 1 Ta; H to 1 Ta"}}, "at_the_top": {"bonds_to_the_slab_Å": {"Si1–Ta(s)": [2.62, 2.79], "Si1–Si(s)": [2.64], "H2–Ta(s)": [1.86], "H3–Ta(s)": [1.93]}, "own_bonds_Å": {"Si1–H3": 1.66, "Si1–H4": 1.5, "Si1–Cl5": 2.13}, "bader_charge_e": -0.71, "bader_charges_e": {"Si1": 1.62, "H2": -0.36, "H3": -0.6, "H4": -0.62, "Cl5": -0.74}, "work_function_eV": {"clean": 4.94, "with_it": 5.0}, "d_band_centre_of_the_bonded_atoms_when_clean_eV": 0.62, "largest_move_of_a_slab_atom_Å": 0.17, "wavenumbers_cm-1": "447i 60 73 154 207 261 450 492 575 690 766 1304 1404 1543 2111", "structure_Å": "Si1 0.00 0.00 1.26; H2 -0.48 1.85 0.62; H3 0.91 -1.39 1.23; H4 0.87 0.65 2.29; Cl5 -1.60 -0.64 2.52; Ta(s) -0.28 1.13 -1.09; Ta(s) 1.07 -1.72 -0.66; Si(s) 2.19 0.70 -0.03"}}, "doubts": ["Some of these results are doubtful; see the notes after them."], "notes_on_the_results": {"doubts": ["On PET-MAD the molecule broke as it landed in 7 of 40 tries, so it probably also has a faster way to split than this one."]}, "run_times": ["a search for a fragment's poses with the learned potential PET-MAD (92 atoms): 499 s on 16 vCPUs (AMD EPYC).", "a search for a step's saddles with the learned potential PET-MAD (92 atoms): 493 s on 16 vCPUs (AMD EPYC).", "rev-vdW-DF2 search for a saddle and its ends in our DFT code, with the learned potential PET-MAD choosing the steps, 2 runs (92 atoms): 423 to 984 s each on 16 vCPUs (AMD EPYC).", "rev-vdW-DF2 relaxation of a slab in our DFT code (87 atoms): 36 s on 16 vCPUs (AMD EPYC).", "rev-vdW-DF2 single point on a slab in our DFT code, with a search for lower electronic states, 3 runs (87 to 92 atoms): 24 to 358 s each on 16 vCPUs (AMD EPYC).", "r²SCAN+rVV10 single point on a slab in our DFT code, with a search for lower electronic states, 2 runs (87 to 92 atoms): 109 to 208 s each on 16 vCPUs (AMD EPYC).", "optB88-vdW single point on a slab in our DFT code, with a search for lower electronic states, 2 runs (87 to 92 atoms): 45 to 85 s each on 16 vCPUs (AMD EPYC).", "RPBE single point on a slab in our DFT code, with a search for lower electronic states, 2 runs (87 to 92 atoms): 39 to 60 s each on 16 vCPUs (AMD EPYC).", "searches for saddles and their ends with a learned potential, and not DFT (92 atoms): 23 s on one shared H100.", "rev-vdW-DF2 force constants of an adsorbate by finite differences in our DFT code (92 atoms): 689 s on 16 vCPUs (AMD EPYC)."]}